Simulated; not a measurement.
{"formula": "Ag25Bi3O18", "space_group": "P-3", "property": "point defect", "of": {"defect": "Cl on O's site", "site": ["O", "6g", 0.1564, 0.4646, 0.0556]}, "method": {"name": "DD-RSH-CAM supercell at one k-point, with the atoms held where r²SCAN left them after a search in PBEsol, and corrected for its size", "program": "VASP 6.6.1, with our DFT code for the band gap and the permittivities, and pydefect 0.10.1 for the correction", "known_error": "Seventeen donors' levels were 0.19 eV from measured ones on average, but the six deeper than 0.1 eV were 0.4 off and the worst 1.7."}, "notes": ["Only the nearest neighbours are listed, so longer bonds may be left out.", "In our tests on nine oxides of Zn, Cd or main-group metals, DD-RSH-CAM's gap was always wider than the measured one, by 0.7 eV on average. So this gap may be too wide, and levels may lie nearer one edge or both than is given.", "The remaining notes are on the crystal's structure and ground state.", "r²SCAN puts Cu's and Ag's filled d levels too high, so such a compound's gap is typically 0.8 to 1.5 eV too narrow, and can close."], "caution": "Some of these results are doubtful; see the notes after them.", "structure": {"cell": {"a": 11.59, "c": 6.276}, "sites": [["Ag", "1a", 0, 0, 0], ["Ag", "3e", 0.5, 0, 0], ["Ag", "3f", 0.5, 0, 0.5], ["Ag", "6g", 0.0186, 0.2676, 0.1551], ["Ag", "6g", 0.0501, 0.7439, 0.3382], ["Ag", "6g", 0.234, 0.4831, 0.7465], ["Bi", "1b", 0, 0, 0.5], ["Bi", "2d", "1/3", "2/3", 0.2315], ["O", "6g", 0.0756, 0.1715, 0.7032], ["O", "6g", 0.1564, 0.4646, 0.0556], ["O", "6g", 0.1835, 0.6742, 0.4451]], "relaxed_in": "r²SCAN", "starting_structure": "a measured one from the Crystallography Open Database"}, "values": {"host_band_gap_eV": 1.32, "stable_charges": [1, 0], "further_charges_may_be_stable": true, "transition_levels": [{"charges": "+1/0", "above_valence_band_eV": null, "below_conduction_band_eV": null}]}, "ground_state": {"method": "r²SCAN", "program": "our DFT code", "energy_above_hull_meV_per_atom": 0, "magnetic_order": "none"}, "notes_on_the_results": {"notes": ["Those differ slightly, which adds to the error of any difference between the runs, and can by itself fail a check.", "Charges from +1 to −1 were calculated, in a supercell of 92 atoms whose images lie 11.6 Å apart. There, at one mean-value k-point, away from Γ, VASP relaxed twelve defect structures with PBEsol, and then, with r²SCAN, the best at each charge that the defect held. A relaxation stops, often at its first step in the second functional, once it is predicted to gain under 4 meV more in the first or 8 meV in the second, and that gain is counted. One that runs out of steps may have up to 50 meV left. The size correction (after Kumagai and Oba) uses a static permittivity taken as 14.0 to 14.9 by axis. In our DFT code's perturbation theory with r²SCAN a polar vibration is too near zero in frequency to fix the permittivity, and that vibration is taken as real and very soft. That functional gives this crystal a direct gap of only 0.43 eV, so the permittivity is a rough one, from a coarse k-mesh that avoids the points of high symmetry. Of three sites it is on the one that is lowest at a charge of +1, by 0.26 and 0.67 eV in PBEsol. Its other charges were started only there, and on another site its levels may differ.", "VASP then ran DD-RSH-CAM on two of the defect's structures and on the perfect cell, with the atoms held. Those are the states that were stable in r²SCAN or might become so, and the hybrid hasn't tested any other charge. The valence-band top is the perfect cell's highest level, moved by r²SCAN's step from its k-point to the true top, and the gap of 1.3 eV is DD-RSH-CAM's by our DFT code. These values leave out spin–orbit coupling, which hardly changes the ground state's gap. DD-RSH-CAM's share of exact exchange falls from 100% at short range to 11% at long range, which is the inverse of the crystal's electronic permittivity, and is half way between at 0.4 Å.", "As the Fermi level rises through the gap, the defect's charge goes from +1 to 0. (+1/0) isn't settled: at a charge of 0, not every starting structure settled in the search for a distortion that traps its electron. It isn't known whether the defect can turn negative.", "Counting from the valence-band top, the study from r²SCAN's energies, in HSE06's gap of 1.1 eV, has (+1/0) not settled.", "At a charge of +1, it has 3 Ag at 2.36 to 2.73 Å, where O had 3 Ag at 2.08 to 2.12 Å and 1 Bi at 2.47 Å (of which 1 Bi is now 3.09 Å away), and lies 0.6 Å off the site, and 2 Ag atoms have moved 1.2 to 1.6 Å away from the defect's site.", "At a charge of −1 the extra electrons spread widely from each of the search's usual starting structures that settled in PBEsol, whose conduction band lies too low. So four distorted starting structures were relaxed again at a k-point where that band lies 0.27 eV higher. None gave a settled structure with those electrons localised in the gap. A DX centre isn't ruled out.", "These further numbers aren't settled. By DD-RSH-CAM's own states, at +1 and 0, (+1/0) lies 0.02 eV inside the conduction band.", "The remaining notes are on the crystal's structure and ground state.", "The ground state's band edges weren't searched for again with spin–orbit coupling, so its gap with that may be too wide."]}, "run_times": {"this_property": ["Our DFT code, r²SCAN DFPT permittivity and Born charges with their ground state (46 atoms, 72 k-points, further k-points of its own for the field's response): 13 min on 16 vCPUs (Intel Xeon).", "Our DFT code, RPA@r²SCAN dielectric matrix at one q-point with its ground state (46 atoms, 2 k-points, 3,046 empty bands, 100 eV screening cutoff): 4.0 min on 16 vCPUs (AMD EPYC).", "Our DFT code, DD-RSH-CAM single point (46 atoms, 9 k-points): 3.8 min on 16 vCPUs (AMD EPYC).", "Our DFT code, DD-RSH-CAM's screened stand-in single point with band energies (46 atoms, 9 k-points, bands at 1 k-point): 4.7 min on 32 vCPUs (Intel Xeon).", "Our DFT code, r²SCAN single point (46 atoms, 16 k-points): 36 s on 4 vCPUs (Intel Xeon 6975P-C).", "Our DFT code, HSE06 single point with band energies (46 atoms, 9 k-points, bands at 1 k-point): 2.6 min on 32 vCPUs (AMD EPYC).", "Our DFT code, r²SCAN single point with band energies (46 atoms, 36 k-points, bands at 4 k-points): 46 s on 4 vCPUs (AMD EPYC 9R45).", "Our DFT code, r²SCAN DFPT permittivity and Born charges with their ground state (46 atoms, 16 k-points): 35 min on 16 vCPUs (AMD EPYC).", "Our DFT code, r²SCAN DFPT Γ-point phonons with their ground state (46 atoms, 16 k-points): 11 h on 16 vCPUs (AMD EPYC).", "pydefect, finite-size charge corrections, 12 runs: 2 to 3 s each on 4 vCPUs (AMD EPYC), summing to 25 s.", "Its runs, timed or not, include those on the perfect crystal, and the semilocal search for the defect's structures."]}}